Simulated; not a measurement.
{"formula": "Fe4Ga", "space_group": "I4/m", "property": "shifts of the vibrations at Γ with pressure", "method": {"name": "harmonic modes at Γ, from force constants by displacements in r²SCAN, in cells with 2% less and more volume, with the shape and atoms relaxed, in the same magnetic order", "program": "The DFT code, with our own scripts for the modes and their slopes", "known_error": "In our only test on a metal, Sb, the slope was nearly twice the measured one, while in 14 insulators without moments, half of 62 measured slopes, all under 10 cm⁻¹ per GPa, were met within 0.4."}, "notes": ["A Grüneisen parameter is −d ln ν/d ln V, and a slope is that times the frequency over the bulk modulus, both at zero pressure and 0 K.", "In our tests on 20 non-magnetic metals in r²SCAN, 1.5 times the k-points along each axis changed the highest line's Grüneisen parameter by 3% or less in 18, and by 10 and 14% in the other two.", "In our tests, two codes' Grüneisen parameters differed by up to 0.15 for lines above 170 cm⁻¹, and mostly by up to 0.4 for those from 90 to 150, and none under 90 was compared.", "The k-points can move a metal's low modes far: in our tests a denser mesh raised one by half in one metal, and made a large imaginary one real in another.", "Wavevectors q are in the reciprocal axes of the conventional cell.", "The remaining notes are on the crystal's structure and ground state.", "r²SCAN puts the magnetic metals Cr, Fe and Co too low in energy beside many of their compounds, so one that has been made can seem unstable, most of all where that element is among its competing phases.", "r²SCAN can give a metal moments that are too large, or that the real one lacks, and can choose the wrong order."], "caution": "Some of these results are doubtful; see the notes after them.", "structure": {"cell": {"a": 5.58, "c": 3.917}, "sites": [["Fe", "8h", 0.2018, 0.4008, 0], ["Ga", "2a", 0, 0, 0]], "relaxed_in": "r²SCAN", "starting_structure": "a calculated one from the Alexandria database"}, "values": {"highest_mode_slope_cm-1_per_GPa": 3.3, "highest_mode_gruneisen_parameter": 1.76, "least_gruneisen_parameter_of_modes_from_50_cm-1": 0.86, "modes": [{"frequency_cm-1": 176, "symmetry": "Bg", "allowed_in": "Raman", "gruneisen_parameter": 1.79, "slope_cm-1_per_GPa": 2.1, "kinetic_energy_and_motion": "Fe 100%"}, {"frequency_cm-1": 177, "symmetry": "Eu", "allowed_in": "infrared", "gruneisen_parameter": 1.73, "slope_cm-1_per_GPa": 2.1, "kinetic_energy_and_motion": "Fe 58%, Ga 42%"}, {"frequency_cm-1": 193, "symmetry": "Ag", "allowed_in": "Raman", "gruneisen_parameter": 0.86, "slope_cm-1_per_GPa": 1.1, "kinetic_energy_and_motion": "Fe 100%"}, {"frequency_cm-1": 207, "symmetry": "Au", "allowed_in": "infrared", "gruneisen_parameter": 2.05, "slope_cm-1_per_GPa": 2.9, "kinetic_energy_and_motion": "Ga 76%, Fe 24%"}, {"frequency_cm-1": 225, "symmetry": "Eg", "allowed_in": "Raman", "gruneisen_parameter": 1.84, "slope_cm-1_per_GPa": 2.8, "kinetic_energy_and_motion": "Fe 100%"}, {"frequency_cm-1": 228, "symmetry": "Bu", "allowed_in": "neither Raman nor infrared", "gruneisen_parameter": 3.19, "slope_cm-1_per_GPa": 4.9, "kinetic_energy_and_motion": "Fe 100%"}, {"frequency_cm-1": 268, "symmetry": "Ag", "allowed_in": "Raman", "gruneisen_parameter": 1.73, "slope_cm-1_per_GPa": 3.1, "kinetic_energy_and_motion": "Fe 100%"}, {"frequency_cm-1": 274, "symmetry": "Bg", "allowed_in": "Raman", "gruneisen_parameter": 1.61, "slope_cm-1_per_GPa": 3.0, "kinetic_energy_and_motion": "Fe 100%"}, {"frequency_cm-1": 277, "symmetry": "Eu", "allowed_in": "infrared", "gruneisen_parameter": 1.76, "slope_cm-1_per_GPa": 3.3, "kinetic_energy_and_motion": "Fe 66%, Ga 34%"}], "bulk_modulus_GPa": 148, "percent_change_of_axes_for_1_percent_of_volume": {"a": 0.32, "c": 0.36}}, "ground_state": {"method": "r²SCAN", "program": "dft", "energy_above_hull_meV_per_atom": 69, "magnetic_order": "ferromagnetic"}, "notes_on_the_results": {"notes": ["If it's really a metal, free electrons largely hide the infrared lines.", "Its harmonic spectrum, by frozen waves, has a mode of 58i cm⁻¹ at q = (2/3, 1/3, 0), so the crystal may distort at 0 K, and all of this is for the undistorted structure. r²SCAN can invent an imaginary mode in a magnetic metal: in our test it gave a stable ferromagnet (hcp Co) a large one, in two programs.", "The remaining notes are on the crystal's structure and ground state.", "Learned potentials relaxed some other structures of this formula and put them higher, and DFT didn't calculate them, so one may still be lower."]}, "run_times": {"this_property": ["r²SCAN relaxation in a fixed cell, 7 runs (5 atoms, 2,048 k-points, spin-polarised): from 10 s (1 step) to 19 s (3 steps) on 16 vCPUs (AMD EPYC), summing to 97 s.", "r²SCAN finite-difference Γ-point phonons with their ground state, 3 runs (5 atoms, 2,048 k-points, spin-polarised): 6.8 to 7.9 min each on 16 vCPUs (Intel Xeon), summing to 23 min.", "Together these used 6.5 vCPU-hours."]}}